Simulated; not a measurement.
{"formula": "Cm2MoN4", "space_group": "Fddd", "property": "band gap", "method": {"name": "HSE06, without phonons or spin–orbit coupling, but for the values that name the coupling", "program": "dft", "known_error": "We have no test on such magnets, and in our tests on four magnetic dioxides of actinides HSE06 missed the measured gap by 0.3 eV on average."}, "notes": ["HSE06's band edges were sought on its k-mesh, at points where the ground state's bands lie at or near their edges, and where its own levels pointed to a narrower gap. So a place that symmetry doesn't fix is usually taken from those bands, and is only rough.", "That is with the moments along c, and is only an estimate, since a magnet's band edges may be other states in the two methods.", "Coordinates of k are in the reciprocal axes of the conventional cell.", "The remaining notes are on the crystal's structure and ground state.", "Nearly all the compounds of Cm from which the hull is built are copies of like elements' compounds, so a missing competing phase is likelier than usual.", "r²SCAN can choose the wrong magnetic order, or give one to a crystal that really has none."], "values": {"band_gap_eV": 1.8, "gap_type": "indirect", "valence_top_at": "near k = (0, 0.66, 0)", "conduction_bottom_at": "Γ", "least_direct_gap_eV": 1.87, "least_direct_gap_at": "Γ", "band_gap_with_spin_orbit_eV": 1.67}, "structure": {"origin_choice": 2, "cell": {"a": 6.59, "b": 10.435, "c": 12.7}, "sites": [["Cm", "16f", 0.125, 0.4345, 0.125], ["Mo", "8a", 0.125, 0.125, 0.125], ["N", "32h", 0.0355, 0.2592, 0.4487]], "relaxed_in": "r²SCAN", "starting_structure": "a guess, made by putting other elements into another crystal's structure, with its cell estimated from like compounds, by learned potentials and a fit to DFT's volumes"}, "ground_state": {"method": "r²SCAN", "program": "dft", "energy_above_hull_meV_per_atom": 0, "band_gap_eV": 1.13, "band_gap_with_spin_orbit_eV": 1.0, "magnetic_order": "antiferromagnetic"}, "notes_on_the_results": {"notes": ["The gap with spin–orbit coupling is HSE06's, less the 0.13 eV that the coupling takes from the gap in r²SCAN on this structure."]}, "run_times": {"this_property": ["HSE06 single point with band energies (14 atoms, 32 k-points, bands at 2 k-points, spin-polarised): 84 s on 16 vCPUs (AMD EPYC)."]}}